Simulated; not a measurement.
{"material": "IrAl", "space_group": "Pm-3m (221)", "method": "Plane-wave PAW DFT in our DFT code, on a perfect, fully ordered crystal, which may really be disordered, or stable only at another pressure or temperature. The main method, r²SCAN, relaxed it at 0 K within its space group, and searched its primitive cell for a lower electronic or magnetic state. Its Fermi surface is in r²SCAN, PBEsol, LAK (the meta-GGA of Lebeda, Aschebrock and Kümmel), HSE06 and r²SCAN with spin–orbit coupling, all from that structure and any moments, with no further search. Spin–orbit coupling is left out unless it's named. The interpolated bands were cut into sheets at a row of energies, for a thermal mean at 295 K, and Chambers's formula was summed over the electrons' semiclassical orbits on them, without magnetic breakdown. Except in any section on phonons, the scattering isn't calculated. Every state is assumed to have either the same mean free path λ or the same relaxation time, whose size then cancels from the weak-field Hall coefficient.", "definitions": "The Hall tensor R is that of E = (R B) × J, and is negative for electrons. Its mean is a third of its trace. The Hall density is 1/|eR|, from that mean, and counts the carriers only for a single round pocket. ρλ is the resistivity times an equal path, and its mean is that of the mean conductivity. The Hall mobility is the size of the mean R over the mean resistivity, so in an anisotropic metal it mixes directions. It's left out where the anisotropy is extreme, or puts it above the mobility for every choice of axes. The ballistic conductance is per area of the named plane. x lies along a, y in the plane of a and b, and z at right angles to both.", "tests": "Our tests, as shares of a Hall tensor's largest component (or of 0.5e-10 m³/C, if that is more), for assumed scattering: in the main method, finer meshes and sheets moved about 4,000 metals' tensors at 0 K by a median 0.3%, about one in 100 by over 10%, and the worst by 56%. Our own sum over the triangles stands in for the orbits where the usual sheets failed, where ρλ differs over tenfold between directions, or where the tensors at 0 and 295 K lie very far apart. In PBEsol, VASP with BoltzTraP2 repeated 131 cells of up to 8 atoms within a median 2.5% for equal paths and 5% for equal times, though a tenth were over about 20% off, and the worst 73%. The finer settings moved the mean transverse magnetoresistance at 100 T nm by a median 0.3% of itself and up to 20%, where it's over 0.001%. HSE06's k-mesh is twice as coarse as the others', and neither it nor the phonons' meshes were tested.", "lab_check": "Our Hall coefficients missed their lab check, which was fixed beforehand for equal paths. In 15 nonmagnetic compounds at room temperature, two of them silicides and none an aluminide, the main method's differed from the measured ones by a median 59%, with one sign wrong, and 5 of 14 elements' signs were wrong too. For equal times the compounds' differed by 57%, with no sign wrong. With the phonons' own scattering they differed by 39%, with no sign wrong, in the 14 that gave a value. Most of the measurements are of films or were read off figures, and three doubtful ones were left out. Other studies of three of our worst misses, which we looked for only afterwards, differ from those used by up to tenfold and lie nearer to ours, so these figures may overstate our errors up to twofold.", "series": ["The Al–Ir system: Hall coefficients", "Crystals in Pm-3m with 1 Al and 1 X in the primitive cell: Hall coefficients", "Crystals in Pm-3m with 1 Ir and 1 X in the primitive cell: Hall coefficients"], "doubts": ["Some of these results are doubtful; see the notes after them."], "with_the_phonons'_scattering": {"method": "The linearised Boltzmann equation was solved at 295 K, at each functional's own 0 K lattice and without spin–orbit coupling, with harmonic phonons and their couplings from density-functional perturbation theory. It leaves out thermal expansion, anharmonicity, defects and all other scattering. The mean free path is ρλ over the resistivity, averaged over three axes.", "by_method": {"r²SCAN": {"Hall_coefficient_1e-10_m3_C": 2.7, "resistivity_uohm_cm": 3.15, "mean_free_path_nm": 76.2, "Hall_mobility_cm2_V_s": 86.0, "cell_lengths_A": [2.994, 2.994, 2.994]}, "PBEsol": {"Hall_coefficient_1e-10_m3_C": 1.95, "resistivity_uohm_cm": 3.23, "mean_free_path_nm": 70.7, "Hall_mobility_cm2_V_s": 60.0, "cell_lengths_A": [2.989, 2.989, 2.989]}, "RPBE": {"Hall_coefficient_1e-10_m3_C": 2.25, "resistivity_uohm_cm": 3.64, "mean_free_path_nm": 62.8, "Hall_mobility_cm2_V_s": 62.0, "cell_lengths_A": [3.031, 3.031, 3.031]}}, "the_resistivity's_lab_check": "This method missed its lab check. At room temperature the main method differed from the measured phonon-limited resistivities of 10 compounds by a factor of 1.6 on average (7 too low). Studies of one compound can differ by 70%. It differed from 16 less certain values, most of which include defects' resistance, by a factor of 1.9 on average (15 too low)."}, "Hall_coefficient_at_295_K_for_assumed_scattering_1e-10_m3_C": {"r²SCAN": {"equal_mean_free_paths": -3.69, "equal_relaxation_times": 0.379}, "PBEsol": {"equal_mean_free_paths": -3.25, "equal_relaxation_times": 0.346}, "LAK": {"equal_mean_free_paths": -4.67, "equal_relaxation_times": 0.258}, "HSE06": {"equal_mean_free_paths": -4.96, "equal_relaxation_times": -0.042}, "r²SCAN with spin–orbit coupling": {"equal_mean_free_paths": -3.16, "equal_relaxation_times": 3.23}}, "its_mean_for_equal_paths": {"sign": "All 5 methods with a value have it negative, though they share that assumption.", "range_across_methods_1e-10_m3_C": 1.8, "as_percent_of_their_mean_size": 46.0, "equal_times_give_the_opposite_sign_in": ["r²SCAN", "PBEsol", "LAK", "r²SCAN with spin–orbit coupling"]}, "by_band_in_r²SCAN_for_equal_paths": {"about": "The bands near the Fermi level, upwards in energy, but for those with next to no part. Two that a screw axis sticks together on a face of the zone count as one.", "bands": [{"percent_of_the_conductivity": 0.0, "part_of_the_mean_Hall_coefficient_1e-10_m3_C": 0.005}, {"percent_of_the_conductivity": 47.9, "part_of_the_mean_Hall_coefficient_1e-10_m3_C": 3.62}, {"percent_of_the_conductivity": 52.1, "part_of_the_mean_Hall_coefficient_1e-10_m3_C": -7.31}]}, "magnetoresistance": {"about": "The rise of the resistivity in a field, in % and to no finer than 0.001, for equal paths. It depends only on the field times the path. A mean is over fields and currents along x, y and z. These values have no lab check.", "transverse_mean": {"r²SCAN": {"100 T nm": 1.3, "1000 T nm": 43.0}, "PBEsol": {"100 T nm": 1.3, "1000 T nm": 42.0}, "LAK": {"100 T nm": 1.5, "1000 T nm": 47.0}, "HSE06": {"100 T nm": 1.4, "1000 T nm": 45.0}, "r²SCAN with spin–orbit coupling": {"100 T nm": 1.2, "1000 T nm": 41.0}}, "longitudinal_mean": {"r²SCAN": {"100 T nm": 0.16, "1000 T nm": 2.4}, "PBEsol": {"100 T nm": 0.15, "1000 T nm": 2.3}, "LAK": {"100 T nm": 0.17, "1000 T nm": 2.7}, "HSE06": {"100 T nm": 0.16, "1000 T nm": 2.5}, "r²SCAN with spin–orbit coupling": {"100 T nm": 0.32, "1000 T nm": 5.1}}}, "Fermi_surface": {"r²SCAN": {"rho_lambda_1e-16_ohm_m2": 24.0, "mean_speed_1e5_m_s": 9.29, "ballistic_conductance_1e15_S_m2": {"(001)": 0.324, "(110)": 0.308, "(111)": 0.31}}, "PBEsol": {"rho_lambda_1e-16_ohm_m2": 22.8, "mean_speed_1e5_m_s": 9.0, "ballistic_conductance_1e15_S_m2": {"(001)": 0.343, "(110)": 0.323, "(111)": 0.326}}, "LAK": {"rho_lambda_1e-16_ohm_m2": 26.5, "mean_speed_1e5_m_s": 9.09, "ballistic_conductance_1e15_S_m2": {"(001)": 0.292, "(110)": 0.282, "(111)": 0.282}}, "HSE06": {"rho_lambda_1e-16_ohm_m2": 26.9, "mean_speed_1e5_m_s": 9.92, "ballistic_conductance_1e15_S_m2": {"(001)": 0.287, "(110)": 0.278, "(111)": 0.277}}, "r²SCAN with spin–orbit coupling": {"rho_lambda_1e-16_ohm_m2": 25.4, "mean_speed_1e5_m_s": 8.18, "ballistic_conductance_1e15_S_m2": {"(001)": 0.306, "(110)": 0.291, "(111)": 0.293}}}, "at_0_K": {"Hall_coefficient_1e-10_m3_C": {"r²SCAN": {"equal_mean_free_paths": -3.69, "equal_relaxation_times": 0.324}}, "largest_change_of_a_component_with_finer_meshes_and_sheets_in_r²SCAN": {"equal_mean_free_paths": {"1e-10_m3_C": 0.006, "percent_of_the_largest_component": 0.1}, "equal_relaxation_times": {"1e-10_m3_C": 0.006, "percent_of_the_largest_component": 1.9}}}, "copper_calculated_likewise": {"Hall_coefficient_at_295_K_1e-10_m3_C": {"with_the_phonons'_scattering": {"r²SCAN": -0.399, "PBEsol": -0.389, "RPBE": -0.477}, "equal_mean_free_paths": {"r²SCAN": -0.357, "PBEsol": -0.358, "LAK": -0.35, "HSE06": -0.375}, "equal_relaxation_times": {"r²SCAN": -0.452, "PBEsol": -0.453, "LAK": -0.444, "HSE06": -0.472}}, "transverse_magnetoresistance_at_100_T_nm_percent": {"r²SCAN": 0.027, "PBEsol": 0.027, "LAK": 0.027, "HSE06": 0.028}}, "structure_in_r²SCAN": {"conventional_cell": {"lengths_A": [2.9936, 2.9936, 2.9936], "angles_deg": [90.0, 90.0, 90.0]}, "primitive_vectors_A": [[2.9936, 0.0, 0.0], [0.0, 2.9936, 0.0], [0.0, 0.0, 2.9936]], "fractional_sites": [["Ir", 0.0, 0.0, 0.0], ["Al", 0.5, 0.5, 0.5]]}, "notes_on_the_results": {"doubts": ["The mean Hall coefficient's sign depends on the scattering: r²SCAN's for equal paths is the opposite of that for equal times and the phonons' own scattering in r²SCAN, PBEsol and RPBE, and so may be wrong."]}, "run_times": ["r²SCAN relaxation of the crystal, with a search for lower electronic states, in our DFT code (2 atoms): 21 s on 16 vCPUs (AMD EPYC).", "r²SCAN Fermi sheets at 295 K, with their orbits in a magnetic field, in our DFT code (2 atoms): 38 s on 16 vCPUs (AMD EPYC).", "r²SCAN Fermi sheets at 0 K, with their orbits in a magnetic field, in our DFT code, 2 runs (2 atoms): 8 to 11 s each on 16 vCPUs (Intel Xeon).", "PBEsol Fermi sheets at 295 K, with their orbits in a magnetic field, in our DFT code (2 atoms): 22 s on 16 vCPUs (AMD EPYC).", "LAK Fermi sheets at 295 K, with their orbits in a magnetic field, in our DFT code (2 atoms): 42 s on 16 vCPUs (Intel Xeon).", "HSE06 Fermi sheets at 295 K, with their orbits in a magnetic field, in our DFT code (2 atoms): 22 s on 16 vCPUs (AMD EPYC).", "r²SCAN with spin–orbit coupling Fermi sheets at 295 K, with their orbits in a magnetic field, in our DFT code (2 atoms): 32 s on 16 vCPUs (AMD EPYC).", "r²SCAN phonons and their Hall coefficient, in our DFT code (2 atoms): 1,105 s on 32 vCPUs (Intel Xeon).", "PBEsol relaxation of the crystal, with a search for lower electronic states, in our DFT code (2 atoms): 9 s on 32 vCPUs (AMD EPYC).", "PBEsol phonons and their Hall coefficient, in our DFT code (2 atoms): 166 s on 32 vCPUs (AMD EPYC).", "RPBE relaxation of the crystal, with a search for lower electronic states, in our DFT code (2 atoms): 10 s on 32 vCPUs (AMD EPYC).", "RPBE phonons and their Hall coefficient, in our DFT code (2 atoms): 415 s on 32 vCPUs (Intel Xeon)."]}